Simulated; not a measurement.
{"formula": "Cd2Fe3O8", "space_group": "C2", "property": "Bader charges", "method": {"name": "r²SCAN+U (U = 2.5 eV on Fe), with Bader's analysis of the density", "program": "our DFT code", "known_error": "In our tests on over 100 crystals, our DFT code's and VASP's mean charges of an element differed by 0.01 e in the median, and by about 0.3 e at most, in perchlorates, where our DFT code's match a calculation with all the electrons."}, "notes": ["Sites are numbered by element in the order of the structure's list, and are given only where an element's atoms differ by 0.05 e or more.", "A Bader charge is not an oxidation state: in a salt it's usually smaller, and in an alloy it also counts how the atoms share the space.", "Our own script averages the atoms' charges, and gives any maximum of the density on a bond between two like atoms of a non-metal or metalloid to those atoms.", "The remaining notes are on the crystal's structure and ground state.", "In our tests on oxides, the gap in r²SCAN with a U missed measured ones by 0.5 eV on average, and was about as often too wide as too narrow.", "r²SCAN+U can choose the wrong magnetic order, or give one to a crystal that really has none.", "With a U, an order of the d orbitals can distort a crystal far more than it really does."], "caution": "The crystal's structure or ground state is in some doubt; see the notes after the results.", "structure": {"cell": {"a": 10.69, "b": 5.983, "c": 4.976, "beta": 108.67}, "sites": [["Cd", "4c", 0.2209, 0, 0.6589], ["Fe", "2a", 0, 0.2359, 0], ["Fe", "2a", 0, 0.7628, 0], ["Fe", "2b", 0, 0.5042, 0.5], ["O", "4c", 0.0965, 0.5153, 0.8928], ["O", "4c", 0.1043, 0.2868, 0.4072], ["O", "4c", 0.1078, 0.7144, 0.4098], ["O", "4c", 0.1103, 0.9851, 0.9644]], "relaxed_in": "r²SCAN+U (U = 2.5 eV on Fe)", "starting_structure": "a guess, made by putting other elements into another crystal's structure, and relaxing or resizing it with learned potentials"}, "values": {"mean_charges_e": {"Cd": 1.4, "Fe": 1.96, "O": -1.08}, "charges_of_unlike_sites_e": {"Fe1": 1.9, "Fe2": 1.96, "Fe3": 2.01}, "mean_basin_volumes_Å3": {"Cd": 15.0, "Fe": 7.0, "O": 12.5}}, "ground_state": {"method": "r²SCAN+U", "program": "our DFT code", "energy_above_hull_meV_per_atom": 86, "magnetic_order": "ferrimagnetic", "kind_of_order_is_decided_in_this_method": false}, "notes_on_the_results": {"notes": ["The remaining notes are on the crystal's structure and ground state.", "The crystal's relaxation began in space group C2/m with 13 atoms in the primitive cell, and didn't keep that symmetry.", "The magnetic order is undecided, since most of the net moment is that of Fe spins, alone or in chains or layers, on which the other spins' couplings largely cancel, and no order was obtained that differs only in that these alternate.", "Against the structure on which the magnetic orders were first compared, the lowest one's relaxation shifts atoms by up to 0.09 Å."]}, "run_times": {"this_property": ["Our DFT code, r²SCAN+U single point with Bader charges (13 atoms, 270 k-points, spin-polarised): 56 s on 16 vCPUs (Intel Xeon)."]}}